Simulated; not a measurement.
{"formula": "HgMoO4", "space_group": "C2/c", "property": "phonon spectrum", "method": {"name": "harmonic phonons by finite displacements in r²SCAN", "program": "The DFT code for the forces and phonopy 4.13 for the interpolation, with our own scripts for the force constants and sums", "known_error": "In our tests of r²SCAN on insulators without moments, the highest optical frequency at Γ, without any longitudinal shift, was typically 1.3% from the measured one (91 crystals) and the entropy at 298 K 1.2% (62), with nine in ten within about 6 and 4%, but one soft polar mode was 30% too low."}, "notes": ["The force constants are from frozen waves at 9 distinct wavevectors, on a superlattice that is at least 12 Å across.", "The LO–TO splitting is from Born charges and ε∞ found by perturbation theory with r²SCAN.", "The optical frequencies at Γ are without the shift of the longitudinal modes.", "The sums over the modes are given whether or not the crystal survives to each temperature, and leave out anharmonicity and thermal expansion.", "An instability between the calculated wavevectors could be missed, as could a weak one to a uniform strain.", "The Debye temperature is that of a Debye spectrum with the same mean frequency, and can lie far from the usual one, which rests on the sound waves.", "The dispersion's lines are in the reciprocal axes of the conventional cell, and run from Γ up to the wave that doubles the primitive cell. A point with * is interpolated, which is least sure for the lowest branches, and can make a real mode imaginary. At ζ = 0 the longitudinal modes have their shift for that direction.", "Wavevectors q are in the reciprocal axes of the conventional cell.", "The values leave out spin–orbit coupling.", "The remaining notes are on the crystal's structure and ground state.", "The gap in r²SCAN is typically 20 to 30% too narrow, by our tests."], "structure": {"cell": {"a": 11.279, "b": 6.135, "c": 5.139, "beta": 111.58}, "sites": [["Hg", "4c", 0.25, 0.25, 0], ["Mo", "4e", 0, 0.1911, 0.25], ["O", "8f", 0.0984, 0.0898, 0.0345], ["O", "8f", 0.113, 0.3633, 0.4706]], "relaxed_in": "r²SCAN", "starting_structure": "a measured one from the Crystallography Open Database"}, "values": {"has_imaginary_modes": false, "highest_frequency_cm-1": 960, "optical_frequencies_at_gamma_cm-1": [64, 64, 80, 95, 99, 133, 134, 139, 141, 163, 200, 202, 211, 236, 262, 267, 289, 311, 338, 363, 368, 480, 484, 512, 516, 598, 668, 685, 698, 867, 874, 909, 932], "highest_longitudinal_frequency_at_gamma_cm-1": 960, "frequencies_at_zone_boundary_cm-1": {"q = (1, 0, 0)": [38, 58, 61, 65, 70, 71, 95, 110, 116, 134, 147, 147, 157, 207, 208, 217, 260, 262, 280, 281, 315, 326, 354, 366, 437, 495, 506, 541, 597, 661, 722, 740, 854, 910, 938, 944], "q = (1/2, 1/2, 0)": [45, 46, 54, 62, 64, 90, 95, 108, 111, 138, 151, 151, 172, 185, 198, 205, 243, 265, 288, 304, 304, 337, 358, 370, 449, 490, 524, 530, 609, 684, 695, 725, 868, 889, 928, 942], "q = (1/2, 1/2, 1/2)": [48, 56, 60, 68, 80, 80, 104, 110, 130, 137, 152, 162, 164, 177, 209, 212, 245, 267, 273, 291, 323, 327, 370, 375, 459, 501, 508, 528, 636, 641, 725, 734, 871, 874, 923, 936], "q = (0, 0, 1/2)": [49, 49, 64, 64, 76, 76, 109, 109, 129, 129, 142, 142, 164, 164, 209, 209, 250, 250, 292, 292, 328, 328, 373, 373, 491, 491, 518, 518, 640, 640, 703, 703, 894, 894, 926, 926], "q = (1, 0, 1/2)": [55, 55, 63, 63, 94, 94, 116, 116, 139, 139, 150, 150, 156, 156, 214, 214, 263, 263, 276, 276, 317, 317, 372, 372, 452, 452, 532, 532, 673, 673, 740, 740, 870, 870, 924, 924]}, "dispersion_cm-1": {"(ζ, 0, 0)": {"ζ = 0": [0, 0, 0, 64, 67, 80, 99, 104, 133, 134, 141, 141, 169, 200, 202, 211, 236, 267, 271, 289, 311, 338, 363, 368, 482, 484, 512, 516, 661, 668, 685, 698, 867, 909, 932, 947], "ζ = 1/2*": [28, 33, 59, 63, 71, 87, 91, 98, 124, 131, 142, 146, 166, 203, 205, 212, 247, 264, 275, 285, 313, 336, 359, 367, 458, 488, 510, 530, 623, 663, 712, 720, 860, 910, 934, 946], "ζ = 1": [38, 58, 61, 65, 70, 71, 95, 110, 116, 134, 147, 147, 157, 207, 208, 217, 260, 262, 280, 281, 315, 326, 354, 366, 437, 495, 506, 541, 597, 661, 722, 740, 854, 910, 938, 944]}, "(0, ζ, 0)": {"ζ = 0": [0, 0, 0, 64, 65, 90, 95, 99, 133, 134, 139, 142, 163, 201, 202, 211, 236, 262, 267, 289, 311, 341, 366, 368, 480, 484, 516, 560, 598, 685, 688, 698, 867, 874, 932, 950], "ζ = 1/2*": [24, 50, 60, 69, 76, 87, 88, 97, 118, 135, 153, 154, 167, 184, 200, 204, 245, 268, 284, 301, 306, 337, 357, 370, 450, 497, 505, 549, 603, 672, 710, 721, 862, 893, 924, 947], "ζ = 1": [38, 58, 61, 65, 70, 71, 95, 110, 116, 134, 147, 147, 157, 207, 208, 217, 260, 262, 280, 281, 315, 326, 354, 366, 437, 495, 506, 541, 597, 661, 722, 740, 854, 910, 938, 944]}, "(0, 0, ζ)": {"ζ = 0": [0, 0, 0, 64, 68, 80, 99, 104, 133, 134, 141, 147, 163, 200, 202, 211, 236, 267, 268, 311, 336, 338, 363, 368, 484, 501, 512, 516, 634, 668, 685, 698, 867, 909, 932, 934], "ζ = 1/4": [30, 35, 55, 59, 71, 83, 99, 108, 126, 133, 139, 143, 162, 189, 203, 210, 243, 255, 283, 305, 330, 334, 367, 372, 487, 497, 515, 518, 635, 654, 690, 708, 871, 915, 920, 933], "ζ = 1/2": [49, 49, 64, 64, 76, 76, 109, 109, 129, 129, 142, 142, 164, 164, 209, 209, 250, 250, 292, 292, 328, 328, 373, 373, 491, 491, 518, 518, 640, 640, 703, 703, 894, 894, 926, 926]}}, "density_of_states": {"bin_width_cm-1": 50, "percent_of_modes": [4, 15, 13, 7, 8, 9, 6, 6, 1, 5, 6, 0, 3, 3, 5, 0, 0, 5, 6, 0]}, "mean_frequency_cm-1": 353, "mean_frequency_by_element_cm-1": {"Hg": 96, "Mo": 271, "O": 438}, "debye_temperature_of_the_mean_frequency_K": 678, "widest_gap_cm-1": 92, "branch_groups": [{"branches": 16, "range_cm-1": [0, 218], "kinetic_energy_percent": {"O": 42, "Hg": 36, "Mo": 22}}, {"branches": 6, "range_cm-1": [235, 341], "kinetic_energy_percent": {"O": 76, "Mo": 22}}, {"branches": 2, "range_cm-1": [354, 375], "kinetic_energy_percent": {"O": 90, "Mo": 10}}, {"branches": 4, "range_cm-1": [437, 559], "kinetic_energy_percent": {"O": 93}}, {"branches": 4, "range_cm-1": [597, 762], "kinetic_energy_percent": {"O": 93}}, {"branches": 4, "range_cm-1": [854, 960], "kinetic_energy_percent": {"O": 86, "Mo": 14}}], "zero_point_energy_meV_per_atom": 65.7, "vibrational_free_energy_meV_per_atom": {"50 K": 65, "100 K": 62, "200 K": 49, "298 K": 27, "600 K": -73, "1000 K": -262}, "vibrational_entropy_J_per_K_mol_atoms": {"50 K": 3.1, "100 K": 8.3, "200 K": 17.3, "298 K": 24.2, "600 K": 39.0, "1000 K": 51.1}, "isochoric_heat_capacity_J_per_K_mol_atoms": {"50 K": 5.2, "100 K": 10.1, "200 K": 15.8, "298 K": 19.0, "600 K": 22.9, "1000 K": 24.1}, "isochoric_specific_heat_at_298_K_J_per_g_K": 0.316, "mean_on_site_force_constant_N_per_m": {"Hg": 200, "Mo": 749, "O": 247}, "rms_displacement_along_one_axis_at_298_K_Å": {"Hg": 0.101, "Mo": 0.085, "O": 0.113}, "rms_displacement_along_one_axis_at_0_K_Å": {"Hg": 0.035, "Mo": 0.035, "O": 0.063}, "rms_displacement_by_axis_at_298_K_Å": {"Hg": {"a": 0.079, "b": 0.112, "c": 0.1}, "Mo": {"a": 0.081, "b": 0.086, "c": 0.078}, "O": {"a": 0.108, "b": 0.115, "c": 0.113}}}, "ground_state": {"method": "r²SCAN", "program": "dft", "energy_above_hull_meV_per_atom": 0, "magnetic_order": "none"}, "notes_on_the_results": {"notes": ["The zone's boundary is listed only where a wave doubles the cell. The softest mode there has 86% of its kinetic energy on Hg and 10% on O. Hg moves furthest."]}, "run_times": {"this_property": ["r²SCAN single point, 23 runs (12 atoms, 144 k-points): 14 to 38 s each on 4 vCPUs, summing to 12 min.", "r²SCAN single point, 105 runs: from 8 s (24 atoms, 72 k-points) to 66 s (48 atoms, 36 k-points) on 16 vCPUs, summing to 41 min.", "r²SCAN DFPT permittivity and Born charges with their ground state (12 atoms, 100 k-points, further k-points of its own for the field's response): 16 s on 16 vCPUs (AMD EPYC).", "phonopy, phonon spectrum and thermal properties from given force constants (12 atoms): 6 s on 4 vCPUs (AMD EPYC).", "phonopy, phonon density of states from given force constants (12 atoms): 3 s on 4 vCPUs (AMD EPYC).", "phonopy, phonon dispersion from given force constants (12 atoms): 2 s on 4 vCPUs (AMD EPYC).", "Together these used 12 vCPU-hours."]}}